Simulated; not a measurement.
{"material": "Fm-3m Pd(110) on Ibam V₆Si₅(011)", "family": "joints between two conductors", "design": {"substrate": "V6Si5", "film": "Pd", "fit": 1}, "method": "One abrupt interface between two stoichiometric slabs in vacuum, at 0 K, with the film strained to the substrate. Indices are on the axes of each space group's standard setting. Each crystal was relaxed beforehand in r²SCAN+rVV10 in VASP. The learned potential PET-MAD ranked its faces and endings, and with D3 chose the arrangement, and but for magnetic metals and some other magnets set the film's thinning and inner displacements and each slab's far face, which DFT holds as they are. r²SCAN+rVV10 in our DFT code (PAW, 480 eV, dipole correction) relaxed up to 6 Å on each side of the interface, and the same atoms of each slab alone, for up to three pairs of endings. The values are those of the pair with the highest work of separation less the cost of its two cuts, which is the potential's less what the bare slabs gain in DFT.", "check_against_measurements": {"summary": "The works were compared with published values for 30 pairs. The 6 pairs of solid elements, whose values rest on estimated surface energies, were 0.27 J/m² off (root mean square), but the 24 of a metal on a carbide, nitride or boride, mostly measured as liquid drops and then raised by 28% (the median by which the solid metals' calculated surface energies exceed their liquids' measured surface tensions), were 1.3 J/m² too high on average, and their differences hardly beat predicting none (1.15 against 1.26 J/m²). The work functions of 41 faces, nearly all of elements, were 0.31 eV off, and 0.11 eV too low on average. Works between other compounds, and the distance, are unchecked. About a fifth of the library was added after this comparison: most of its magnets, ordered alloys and semimetals, every crystal of over 24 atoms, and those with Pr, Nd or a noble gas.", "properties": {"work of separation": {"bar": "missed, with an error in a change of 1.18 J/m², against a bar of 0.45 and 1.44 for predicting no change", "least_change_taken_as_resolved": "1.45 J/m²"}, "contact potential": {"bar": "missed, with an error in a change of 0.41 eV, against a bar of 0.30 and 0.82 for predicting no change", "least_change_taken_as_resolved": "0.45 eV"}}}, "warnings": ["Nothing tests how far the two crystals would react in time, or whether this interface could be grown. Other faces, endings or oxygen contents can give very different values."], "caution": "Some of these results are doubtful; see the notes after them.", "substrate": {"formula": "V6Si5", "space_group": "Ibam", "lattice_lengths_A": [7.438, 15.801, 4.793], "face": "(011)", "cells_in_the_ending": 1, "outer_planes_before_relaxing": "V₂Si, V at 0.4 Å, Si₂ at 0.8 Å, Si at 1.0 Å", "on_the_relaxed_bare_face": "each element's outermost atom lies at a depth of 0.0 Å for V and 0.1 Å for Si", "bare_work_function_eV": 3.95}, "film": {"formula": "Pd", "space_group": "Fm-3m", "lattice_lengths_A": [3.897, 3.897, 3.897], "face": "(110)", "cells_in_the_ending": 1, "outer_planes_before_relaxing": "Pd, Pd at 1.4 Å, Pd at 2.8 Å", "note": "The lattice lengths are the unstrained crystal's, and the bare levels the strained film's.", "bare_work_function_eV": 4.97}, "fit": "6 cells of Pd(110) on 1 of V₆Si₅(011), with [001] along [100], in 61.4 Å² and 120 atoms; the film is strained by −0.1% and −4.6% in the plane and +3.7% along its normal", "values": {"work_of_separation_J_per_m2": 4.61, "shortest_distance_across_A": 2.25, "contact_potential_eV": 1.02}, "standard_errors": {"work_of_separation_J_per_m2": 0.08, "contact_potential_eV": 0.28, "shortest_distance_across_A": 0.02}, "definitions": {"work_of_separation_J_per_m2": "The energy to part the interface into two relaxed slabs, with the film still strained.", "shortest_distance_across_A": "The shortest distance between an atom of the substrate and one of the film.", "contact_potential_eV": "The film's work function less the substrate's, on the bare faces that join.", "standard_errors": "Rough allowances for tied endings, a field in a slab, charge in r²SCAN's bands or a semimetal's gap on the k-mesh. They aren't statistical, and leave out the method's own error."}, "search": ["the learned potential PET-MAD, with D3's dispersion, relaxed 30 placings of 3 pairs of endings, and has a work of separation of 4.90 J/m² for this one", "V₆Si₅ ends, before relaxing and in one cell of its face, in V₂Si, V at 0.4 Å, Si₂ at 0.8 Å, Si at 1.0 Å"], "other_endings": ["in the same DFT with V₆Si₅ ending in Si₂, V at 0.5 Å, V₂Si at 0.9 Å, V₂Si at 1.4 Å (the cut goes through a plane of Si₃, and leaves it partly filled, with Si₂), which ranks 0.06 J/m² behind: contact potential +0.52 eV and work of separation 4.50 J/m², with a bare work function of 4.45 eV for V₆Si₅ and Pd–Si nearest across (its joined cell's furthest atom, of Pd, moved 1.17 Å)", "in the same DFT with V₆Si₅ ending in Si, V at 0.3 Å, V₂Si at 0.7 Å, V₂Si at 1.3 Å (the cut goes through a plane of Si₂, and leaves it partly filled, with Si), which ranks 0.11 J/m² behind: contact potential +0.46 eV and work of separation 4.45 J/m², with a bare work function of 4.51 eV for V₆Si₅ and Pd–Si nearest across (its joined cell's furthest atom, of V, moved 1.86 Å; less sure, for a rearranged joined cell)", "another pair of endings ties with the first, in this ranking or in the potential's alone, so its values could have come first"], "bonding": "shortest distance across 2.25 Å (Pd–Si, the film's atom first); contacts within 1.17 times their covalent radii and 0.7 Å of both atoms' shortest: Pd–Si 19.5 per nm² at 2.25–2.69 Å, Pd–V 26.1 per nm² at 2.40–2.98 Å", "structure": {"cell_A": [[7.438, 0.0, 0.0], [3.719, 8.256, 0.0], [0.0, 0.0, 40.32]], "symbols": "V Si V V Si Si Si V V Si V V Si V V Si Si Si V V Si V V Si V V Si Si Si V V Si V V Si V V Si Si Si V V Si V V Si V V Si Si Si V V Si V V Si V V Si Si Si V V Si V Pd Pd Pd Pd Pd Pd Pd Pd Pd Pd Pd Pd Pd Pd Pd Pd Pd Pd Pd Pd Pd Pd Pd Pd Pd Pd Pd Pd Pd Pd Pd Pd Pd Pd Pd Pd Pd Pd Pd Pd Pd Pd Pd Pd Pd Pd Pd Pd Pd Pd Pd Pd Pd Pd", "substrate_atoms": 66, "positions_from_the_learned_potential_A": [[3.57, 0.79, 7.35], [4.57, 4.92, 7.36], [9.47, 4.95, 7.66], [6.58, 6.26, 8.01], [8.95, 7.33, 7.98], [7.37, 3.81, 8.12], [1.41, 0.14, 8.27], [6.52, 1.32, 8.95], [1.81, 2.42, 9.04], [4.34, 2.64, 8.63], [3.68, 6.58, 8.94], [3.7, 0.29, 9.52], [3.07, 4.31, 9.76], [5.56, 4.43, 9.73], [8.29, 5.58, 9.97], [5.89, 6.73, 10.35], [7.45, 3.15, 10.49], [9.62, 7.73, 10.6], [0.81, 0.62, 10.96], [5.56, 1.75, 11.3], [3.04, 1.82, 11.3], [3.72, 5.97, 11.33], [7.44, 7.83, 11.9], [4.4, 3.71, 11.94], [1.89, 3.75, 11.96], [6.59, 4.94, 12.28], [8.95, 6.02, 12.58], [7.44, 2.43, 12.74], [5.23, 7.1, 12.91], [10.31, 8.18, 13.23], [1.88, 1.1, 13.59], [4.38, 1.13, 13.6], [3.72, 5.3, 13.61], [7.44, 7.13, 14.17], [3.05, 3.05, 14.18], [5.56, 3.07, 14.19], [8.29, 4.25, 14.55], [5.93, 5.33, 14.87], [7.44, 1.74, 15.04], [9.65, 6.41, 15.19], [4.58, 7.48, 15.5], [5.55, 0.42, 15.84], [3.04, 0.47, 15.85], [3.71, 4.58, 15.93], [7.45, 6.47, 16.44], [4.39, 2.35, 16.53], [1.87, 2.42, 16.43], [6.63, 3.54, 16.81], [9.0, 4.68, 17.17], [7.45, 0.98, 17.26], [5.24, 5.69, 17.44], [10.32, 6.83, 17.82], [5.63, 8.0, 18.08], [8.11, 8.13, 18.08], [3.77, 3.83, 18.39], [7.46, 5.9, 18.69], [3.14, 1.55, 19.31], [5.63, 1.74, 18.73], [8.34, 2.76, 18.73], [6.11, 4.05, 19.36], [7.55, 0.38, 19.61], [9.59, 5.15, 19.71], [4.58, 6.11, 19.82], [9.15, 7.46, 20.33], [6.54, 7.41, 20.41], [4.62, 3.18, 21.08], [3.49, 3.0, 32.97], [5.35, 4.38, 31.61], [3.49, 3.0, 30.17], [5.35, 4.38, 28.74], [3.49, 3.0, 27.33], [5.31, 4.38, 25.9], [3.51, 3.02, 24.35], [5.5, 4.34, 22.99], [2.2, 3.13, 20.92], [7.21, 3.0, 32.97], [9.07, 4.38, 31.61], [7.21, 3.0, 30.17], [9.07, 4.38, 28.74], [7.21, 3.0, 27.33], [9.11, 4.39, 25.92], [7.2, 2.99, 24.62], [8.88, 4.33, 23.2], [7.05, 2.45, 21.05], [7.21, 5.75, 32.97], [9.07, 7.13, 31.61], [7.21, 5.76, 30.17], [9.07, 7.13, 28.74], [7.21, 5.76, 27.33], [9.07, 7.13, 25.88], [7.17, 5.78, 24.56], [8.83, 7.1, 22.91], [7.38, 5.23, 21.18], [3.49, 5.75, 32.97], [5.35, 7.13, 31.61], [3.49, 5.76, 30.17], [5.35, 7.13, 28.74], [3.49, 5.76, 27.33], [5.35, 7.13, 25.9], [3.52, 5.78, 24.43], [5.75, 7.03, 22.63], [3.34, 5.48, 21.81], [3.49, 0.25, 32.97], [5.35, 1.63, 31.61], [3.49, 0.25, 30.17], [5.35, 1.63, 28.74], [3.49, 0.25, 27.33], [5.32, 1.62, 25.91], [3.46, 0.28, 24.45], [5.52, 1.67, 23.11], [3.64, 0.86, 21.63], [7.21, 0.25, 32.97], [1.63, 1.63, 31.61], [7.21, 0.25, 30.17], [1.63, 1.63, 28.74], [7.21, 0.25, 27.33], [1.67, 1.63, 25.91], [7.24, 0.18, 24.52], [1.5, 1.64, 23.07], [11.01, 8.18, 21.84]], "relaxed_positions_A": [[3.57, 0.79, 7.35], [4.57, 4.92, 7.36], [9.47, 4.95, 7.66], [6.58, 6.26, 8.01], [8.95, 7.33, 7.98], [7.37, 3.81, 8.12], [1.41, 0.14, 8.27], [6.52, 1.32, 8.95], [1.81, 2.42, 9.04], [4.34, 2.64, 8.63], [3.68, 6.58, 8.94], [3.7, 0.29, 9.52], [3.07, 4.31, 9.76], [5.56, 4.43, 9.73], [8.29, 5.58, 9.97], [5.89, 6.73, 10.35], [7.45, 3.15, 10.49], [9.62, 7.73, 10.6], [0.81, 0.62, 10.96], [5.56, 1.75, 11.3], [3.04, 1.82, 11.3], [3.72, 5.97, 11.33], [7.44, 7.83, 11.9], [4.4, 3.71, 11.94], [1.89, 3.75, 11.96], [6.59, 4.94, 12.28], [8.95, 6.02, 12.58], [7.44, 2.43, 12.74], [5.23, 7.1, 12.91], [10.31, 8.18, 13.23], [1.88, 1.1, 13.59], [4.38, 1.13, 13.6], [3.72, 5.3, 13.61], [7.44, 7.13, 14.17], [3.05, 3.05, 14.18], [5.56, 3.07, 14.19], [8.29, 4.25, 14.55], [5.93, 5.33, 14.87], [7.44, 1.74, 15.04], [9.67, 6.4, 15.21], [4.6, 7.48, 15.52], [5.55, 0.41, 15.85], [3.06, 0.46, 15.86], [3.72, 4.57, 15.95], [7.44, 6.45, 16.47], [4.38, 2.35, 16.56], [1.86, 2.4, 16.48], [6.64, 3.53, 16.84], [9.0, 4.67, 17.21], [7.42, 0.94, 17.28], [5.24, 5.69, 17.46], [10.31, 6.83, 17.86], [5.62, 8.0, 18.09], [8.09, 8.11, 18.11], [3.77, 3.84, 18.4], [7.46, 5.89, 18.74], [3.13, 1.55, 19.31], [5.62, 1.73, 18.76], [8.34, 2.72, 18.74], [6.13, 4.03, 19.39], [7.54, 0.34, 19.64], [9.58, 5.14, 19.77], [4.6, 6.05, 19.86], [9.13, 7.44, 20.36], [6.5, 7.4, 20.45], [4.58, 3.22, 21.11], [3.49, 3.0, 33.04], [5.35, 4.38, 31.68], [3.48, 3.0, 30.24], [5.34, 4.38, 28.8], [3.48, 3.0, 27.4], [5.3, 4.38, 25.96], [3.5, 3.01, 24.44], [5.46, 4.34, 23.05], [2.18, 3.14, 20.96], [7.21, 3.0, 33.04], [9.06, 4.38, 31.68], [7.2, 3.0, 30.24], [9.06, 4.38, 28.8], [7.2, 3.0, 27.4], [9.1, 4.39, 25.98], [7.19, 2.99, 24.66], [8.9, 4.32, 23.24], [7.01, 2.45, 21.1], [7.21, 5.75, 33.04], [9.06, 7.13, 31.68], [7.2, 5.75, 30.24], [9.06, 7.13, 28.8], [7.2, 5.75, 27.4], [9.06, 7.13, 25.94], [7.16, 5.76, 24.59], [8.83, 7.09, 22.97], [7.34, 5.23, 21.25], [3.49, 5.75, 33.04], [5.35, 7.13, 31.68], [3.48, 5.75, 30.24], [5.34, 7.13, 28.8], [3.48, 5.75, 27.4], [5.36, 7.13, 25.96], [3.51, 5.78, 24.48], [5.73, 7.05, 22.7], [3.36, 5.53, 21.86], [3.49, 0.25, 33.04], [5.35, 1.63, 31.68], [3.48, 0.25, 30.24], [5.34, 1.63, 28.8], [3.48, 0.25, 27.4], [5.32, 1.61, 25.97], [3.46, 0.28, 24.48], [5.5, 1.67, 23.17], [3.65, 0.86, 21.63], [7.21, 0.25, 33.04], [1.63, 1.63, 31.68], [7.2, 0.25, 30.24], [1.63, 1.63, 28.8], [7.2, 0.25, 27.4], [1.66, 1.63, 25.96], [7.23, 0.18, 24.56], [1.52, 1.65, 23.12], [11.0, 8.21, 21.89]], "largest_force_eV_per_A": 0.027}, "notes_on_the_results": {"warnings": ["The joined cell has rearranged, moving an atom of Pd in Pd by 1.5 Å, and another search could end elsewhere."]}, "run_times": ["structure search with the learned potential PET-MAD and D3 (120 atoms): 323 s on 16 vCPUs (Intel Xeon).", "r²SCAN+rVV10 relaxation of a slab in our DFT code, 7 runs (54 to 120 atoms): 58 to 649 s each on 16 vCPUs (AMD EPYC).", "r²SCAN+rVV10 single point of a slab in our DFT code, 7 runs (54 to 120 atoms): 64 to 858 s each on 16 vCPUs (AMD EPYC, Intel Xeon)."]}